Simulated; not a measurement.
{"formula": "CaO3", "space_group": "Aea2", "property": "relaxed structure and formation energy", "method": {"name": "r²SCAN", "program": "dft", "known_error": "On oxides and halides in our tests, it missed measured formation enthalpies by 0.07 eV per atom and volumes by 1% on average. Its competing phases and elements may have used any of our builds. Put on one zero, their energies agreed within 0.13 meV per atom in nine of ten, but about one magnetic run in fifty ended in another state."}, "notes": ["A learned potential took the relaxation's first steps, and DFT finished it. No distortion of lower symmetry was looked for, except any that an order of spins or orbitals brings, so the crystal may be unstable against one.", "The hull is built from a list of measured and predicted phases of these elements, in the same method. Most of those were relaxed by a learned potential and then loosely by DFT, which in a few left the potential's cell as it was.", "A label such as O1 counts that element's sites, in the structure's order.", "The formation energy is relative to fcc Ca and O₂ molecules.", "Our list of phases has no other structure of this formula, so none was compared.", "The gap in r²SCAN is typically 20 to 30% too narrow, by our tests."], "values": {"formation_energy_eV_per_atom": -1.539, "energy_above_hull_meV_per_atom": 89, "cohesive_energy_eV_per_atom": 4.19, "band_gap_eV": 3.01, "gap_is_direct": true, "least_direct_gap_eV": 3.01, "density_g_per_cm3": 3.03, "volume_Å3_per_atom": 12.05, "magnetic_order": "none", "dimensions_of_bonding": 3, "is_polar": true, "nearest_neighbours_Å": {"O–O": 1.45, "Ca–O": 2.36}, "neighbours": {"Ca": "7 O at 2.36 to 2.62 Å [2 more O at 2.83 Å]", "O1": "2 O at 1.45 Å (107° apart) and 1 Ca at 2.62 Å", "O2": "1 O at 1.45 Å and 3 Ca (1 at 2.36, 1 at 2.38 and 1 at 2.42 Å)"}, "shortest_distances_of_other_pairs_Å": {"Ca–Ca": 3.98}, "lowest_mixture_of_other_formulas": [{"formula": "CaO2", "space_group": "C2/c", "share_of_atoms": 0.75, "formation_energy_eV_per_atom": -2.161, "structure_is_from": "OQMD"}, {"formula": "O2", "space_group": "C2/m", "share_of_atoms": 0.25, "formation_energy_eV_per_atom": -0.028, "structure_is_from": "the Materials Project"}], "energy_above_that_mixture_meV_per_atom": 89}, "structure": {"cell": {"a": 5.656, "b": 6.08, "c": 5.607}, "sites": [["Ca", "4a", 0, 0, 0], ["O", "4a", 0, 0, 0.468], ["O", "8b", 0.1319, 0.1465, 0.6217]], "relaxed_in": "r²SCAN", "before_relaxation": {"source": "a calculated one from the Open Quantum Materials Database", "space_group": "Aea2", "cell": {"a": 5.646, "b": 5.965, "c": 5.56}, "sites": [["Ca", "4a", 0, 0, 0], ["O", "4a", 0, 0, 0.4675], ["O", "8b", 0.1365, 0.1477, 0.6245]]}}, "notes_on_the_results": {"notes": ["Through its 7 O, Ca shares corners with 12 Ca.", "No moments survive from a start with parallel spins.", "The band gap is direct, at the zone-boundary point k = (0, 1, 0). Here k is in the reciprocal axes of the conventional cell."]}, "run_times": {"relaxation_and_ground_state": ["The learned potential PET-MAD, first guess at the structure, which DFT may not use (8 atoms): 13 s on 4 vCPUs (Intel Xeon).", "r²SCAN single point, 2 runs (8 atoms): 5 s (96 k-points, spin-polarised) and 10 s (392 k-points) on 4 vCPUs.", "r²SCAN relaxation (8 atoms, 96 k-points, 7 steps): 15 s on 4 vCPUs (Intel Xeon 6975P-C).", "r²SCAN single point with band energies, 2 runs (8 atoms, 96 k-points): 5 s (bands at 4 k-points) and 7 s (bands at 104 k-points) on 4 vCPUs.", "Together these used 3.7 vCPU-minutes."]}}